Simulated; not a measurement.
{"formula": "Hf2InC", "space_group": "P6_3/mmc", "property": "relaxed structure and ground state", "method": {"name": "rVV10", "program": "VASP 6.6.1", "in_general": "The crystal is relaxed with density functional theory in VASP, a plane-wave PAW code, using rVV10, a nonlocal van der Waals functional, with spin. DFT starts from a learned potential's guess (PET-MAD or PET-OMat) where that lies near the starting structure, and from the starting structure too where the guess goes far. A few collinear magnetic orders are tried wherever a moment survives, and the relaxation keeps the starting symmetry unless such an order lowers it. All this is at 0 K, for perfectly ordered crystals, without zero-point energy, spin–orbit coupling or a Hubbard U. VASP gives the energies, forces and stresses, and our own optimiser moves the atoms and the cell, with the stress corrected for the finite cutoff."}, "structure": {"cell": {"a": 3.345, "c": 14.913}, "sites": [["Hf", "4f", "1/3", "2/3", 0.5825], ["In", "2c", "1/3", "2/3", 0.25], ["C", "2a", 0, 0, 0]], "relaxed_in": "rVV10", "starting_structure": "a calculated one from the Materials Project", "before_relaxation": {"space_group": "P6_3/mmc", "cell": {"a": 3.31, "c": 14.773}, "sites": [["Hf", "4f", "1/3", "2/3", 0.5823], ["In", "2c", "1/3", "2/3", 0.25], ["C", "2a", 0, 0, 0]]}}, "values": {"volume_Å3_per_atom": 18.07, "density_g_per_cm3": 11.12, "formation_energy_eV_per_atom": -0.626, "band_gap_eV": 0.0, "magnetic_order": "none"}, "notes_on_the_results": {"notes": ["Relaxed Hf₂InC: space group P6_3/mmc, 8 atoms in the primitive cell, 18.07 Å³ per atom, 11.12 g/cm³", "Neighbours: Hf has 3 C at 2.29 Å, 9 Hf (3 at 3.13 and 6 at 3.35 Å) and 3 In at 3.16 Å. In has 6 Hf at 3.16 Å and 6 In at 3.35 Å [anticuboctahedron]. C has 6 Hf at 2.29 Å [CHf₆ octahedron, angles 86 to 94°].", "Formation energy: −0.626 eV per atom, from hcp Hf (space group P6_3/mmc), fcc In (space group Fm-3m, not its usual form) and graphite (space group P6_3/mmc).", "Magnetism: no moments. No lower state came from starting with parallel spins.", "Band gap (rVV10): none, so it is a metal. The density of states at the Fermi level, averaged over about 0.1 eV, is 0.26 per eV per atom."]}, "run_times": {"this_calculation": ["VASP, rVV10 single point, 4 runs (8 atoms): from 30 s (300 k-points, light settings) to 2.0 min (300 k-points, spin-polarised, light settings) on 16 vCPUs, summing to 4.8 min.", "The learned potential PET-OMat, finite-difference Hessian to precondition DFT's relaxation, 2 runs (8 atoms): 8 s each on 4 vCPUs (AMD EPYC).", "VASP, rVV10 relaxation, 2 runs (8 atoms, 3 steps): 3.1 min (162 k-points) and 3.9 min (432 k-points) on 16 vCPUs (AMD EPYC).", "VASP, rVV10 single point with band energies (8 atoms, 432 k-points, bands at 96 k-points): 2.2 min on 16 vCPUs (AMD EPYC).", "Together these used 3.8 vCPU-hours."]}}